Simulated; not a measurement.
{"formula": "CaIn", "space_group": "Pm-3m", "property": "surface energy and work function", "of": {"face": "(1 1 1)", "terminations": ["In, with Ca at 1.11 Å beneath it as cut", "Ca, with In at 1.11 Å beneath it as cut"]}, "method": {"name": "r²SCAN on a slab", "program": "dft", "known_error": "In our r²SCAN tests, work functions were 0.2 eV too low on average and up to 0.7 (37 faces of 16 crystals), and five elements' mean surface energies within 21% of measurement; compounds' are untested."}, "notes": ["The surface stress is rough: in our test on one face of a metal, it went from 0.8 to 1.9 N/m with the mesh and the thickness.", "The cut breaks 23.5 Ca–In (3.32 Å) and 11.8 Ca–Ca (3.84 Å) bonds per nm², for the two new faces together.", "The slab's two sides differ, so its energy and stress are their means, and any pair of numbers is in the order of the terminations.", "The slab is bare and stoichiometric. A learned potential (PET-OMat) chose its cut and starting positions, from which r²SCAN relaxed it, with its middle held. A reconstruction may have been missed, and no other thickness was tried.", "The remaining notes are on the crystal's structure and ground state.", "A real form can lie above another if it is made at high pressure or temperature. DFT can also misrank two forms, as r²SCAN puts rutile above anatase, and hcp Co above bcc."], "caution": "The crystal's structure or ground state is in some doubt; see the notes after the results.", "structure": {"cell": {"a": 3.839}, "sites": [["Ca", "1a", 0, 0, 0], ["In", "1b", 0.5, 0.5, 0.5]], "relaxed_in": "r²SCAN", "starting_structure": "a calculated one from the Materials Project", "slab": {"atoms": 14, "thickness_A": 15.5, "surface_cell": {"a": 5.43, "b": 5.43, "gamma": 60.0}}}, "values": {"mean_surface_energy_J_per_m2": 0.85, "work_function_eV": [4.02, 2.53], "mean_tensile_surface_stress_averaged_over_directions_N_per_m": 0.7, "outer_atoms_move_out_from_slab_middle_A": [{"In": -0.2}, {"Ca": -0.06}]}, "ground_state": {"method": "r²SCAN", "program": "dft", "energy_above_hull_meV_per_atom": 7, "magnetic_order": "none"}, "notes_on_the_results": {"notes": ["Another cut of this face gives 0.8 J/m².", "The remaining notes are on the crystal's structure and ground state.", "The crystal lies 7 meV per atom above another structure of this formula, one from the Materials Project in space group I4/mmm."]}, "run_times": {"this_property": ["The learned potential PET-OMat, first guess at the structure, which DFT may not use (2 atoms): 10 s on 4 vCPUs (AMD EPYC).", "The learned potential PET-OMat, screening and relaxations of candidate slabs, 3 runs (at most 112 atoms): from 16 s (1 face) to 2.1 min (8 faces) on 16 vCPUs, summing to 2.8 min.", "r²SCAN relaxation in a fixed cell (12 atoms, 70 k-points, cell with vacuum, 4 steps): 31 s on 4 vCPUs (AMD EPYC).", "r²SCAN single point, 2 runs: 11 s (2 atoms, 3,600 k-points) and 38 s (12 atoms, 150 k-points, cell with vacuum) on 4 vCPUs.", "r²SCAN relaxation in a fixed cell (8 atoms, 100 k-points, cell with vacuum, 4 steps): 69 s on 4 vCPUs (Intel Xeon).", "r²SCAN relaxation in a fixed cell, 3 runs (cell with vacuum): from 12 s (14 atoms, 49 k-points, 4 steps) to 68 s (28 atoms, 28 k-points, 5 steps) on 16 vCPUs (Intel Xeon), summing to 97 s.", "r²SCAN single point, 6 runs: from 11 s (2 atoms, 3,825 k-points) to 42 s (14 atoms, 100 k-points, cell with vacuum) on 4 vCPUs (Intel Xeon), summing to 2.7 min.", "r²SCAN single point, 2 runs (cell with vacuum): 20 s (16 atoms, 120 k-points) and 55 s (28 atoms, 60 k-points) on 16 vCPUs (Intel Xeon).", "Together these used 1.9 vCPU-hours.", "These runs were for 5 cuts of its faces together."]}}